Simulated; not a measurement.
{"formula": "BaMg2(PO4)2", "space_group": "R-3", "property": "surface energy and band edges", "of": {"face": "(0 0 0 1)", "termination": "half a plane of Ba, with O at 0.65 Å beneath it as cut"}, "method": {"name": "r²SCAN on a slab, with HSE06 for the band edges that are marked so", "program": "dft", "known_error": "In our tests on ten faces, ionisation energies were on average 0.4 eV off in HSE06 and 0.8 in r²SCAN, and up to 1.1 and 1.7 too low (MgO), and seven faces' affinities 0.3 and 0.4 eV off on average, and up to 0.9 and 1.2; the surface energy is untested."}, "notes": ["The band edges are the crystal's own, and leave out the face's states in the gap.", "The cut leaves half of one plane on each side, and a face that ends in a whole plane can have very different values.", "The cut breaks 29.5 Ba–O (2.87 to 3.15 Å) bonds per nm², for the two new faces together.", "The slab is bare and stoichiometric. A learned potential (PET-OMat) chose its cut and starting positions, from which r²SCAN relaxed it, with its middle held. A reconstruction may have been missed.", "The remaining notes are on the crystal's structure and ground state.", "The gap in r²SCAN is typically 20 to 30% too narrow, by our tests."], "caution": "Some of these results are doubtful; see the notes after them.", "structure": {"cell": {"a": 4.85, "c": 23.14}, "sites": [["Ba", "3a", 0, 0, 0], ["Mg", "6c", 0, 0, 0.1704], ["P", "6c", 0, 0, 0.4267], ["O", "6c", 0, 0, 0.3613], ["O", "18f", 0.0117, 0.3087, 0.551]], "relaxed_in": "r²SCAN", "starting_structure": "a calculated one from the Open Quantum Materials Database", "slab": {"atoms": 78, "thickness_A": 23.1, "surface_cell": {"a": 4.85, "b": 8.4, "gamma": 90.0}}}, "values": {"surface_energy_J_per_m2": 0.72, "ionisation_energy_eV": 5.35, "electron_affinity_eV": -1.06, "ionisation_energy_hse06_eV": 6.17, "electron_affinity_hse06_eV": -1.31, "filled_surface_states_above_valence_top_eV": 0.14, "tensile_surface_stress_averaged_over_directions_N_per_m": -0.3, "outer_atoms_move_out_from_slab_middle_A": {"Ba": -0.47}}, "ground_state": {"method": "r²SCAN", "program": "dft", "energy_above_hull_meV_per_atom": 0, "magnetic_order": "none"}, "notes_on_the_results": {"notes": ["The slab's lowest empty level lies 1.4 eV below the crystal's conduction band. It isn't counted as a state of the face, since it is bound by under 0.7 eV, if at all, and so probably spreads into the vacuum.", "The gap is wider than any in our tests, so the band edges may be off by more than in those."]}, "run_times": {"this_property": ["The learned potential PET-OMat, first guess at the structure, which DFT may not use (13 atoms): 10 s on 4 vCPUs (Intel Xeon).", "The learned potential PET-OMat, screening and relaxations of candidate slabs, 3 runs (at most 128 atoms): from 74 s (1 face) to 5.7 min (13 faces) on 16 vCPUs, summing to 8.7 min.", "r²SCAN relaxation in a fixed cell, 6 runs (8 k-points, cell with vacuum): from 21 s (39 atoms, 5 steps) to 48 s (52 atoms, 5 steps) on 16 vCPUs (Intel Xeon), summing to 3.7 min.", "r²SCAN single point, 9 runs: from 8 s (26 atoms, 60 k-points) to 39 s (65 atoms, 15 k-points, cell with vacuum) on 16 vCPUs (Intel Xeon), summing to 3.5 min.", "r²SCAN single point, 3 runs: from 10 s (13 atoms, 80 k-points) to 28 s (39 atoms, 6 k-points, cell with vacuum) on 4 vCPUs (Intel Xeon), summing to 49 s.", "r²SCAN single point with band energies, 3 runs (cell with vacuum): from 57 s (78 atoms, 10 k-points, bands at 22 k-points) to 93 s (78 atoms, 15 k-points, bands at 29 k-points) on 16 vCPUs (Intel Xeon), summing to 3.5 min.", "r²SCAN single point with band energies, 2 runs (13 atoms, bands at 1 k-point): 5 s (32 k-points) and 5 s (49 k-points) on 4 vCPUs (Intel Xeon).", "HSE06 single point (13 atoms, 32 k-points): 5 s on 16 vCPUs (AMD EPYC).", "HSE06 single point, 3 runs (6 k-points, cell with vacuum): from 56 s to 1.8 min (both of those: 52 atoms) on 16 vCPUs (Intel Xeon), summing to 4.0 min.", "Together these used 6.3 vCPU-hours.", "These runs were for 3 cuts of its faces together."]}}